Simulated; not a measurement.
{"formula": "CsAgNiF5", "space_group": "Imma", "property": "magnetic ground state among collinear orders", "method": {"name": "r²SCAN+U (U = 2.4 eV on Ni)", "program": "dft", "known_error": "On oxides and halides with a U in our tests, it told rightly whether a magnet has a net moment or is an antiferromagnet in 158 of 184, missed measured ordered moments by 0.3 μB on average, and gave an order to 10 of 11 that really have none. Its competing phases and elements may have used any of our builds. Put on one zero, their energies agreed within 0.13 meV per atom in nine of ten, but about one magnetic run in fifty ended in another state."}, "notes": ["The moments are spins alone, and a site's is that within a sphere whose radius is about 0.4 of its atom's shortest bond.", "A label such as F1 counts that element's sites, in the structure's order."], "caution": "Some of these results are doubtful; see the notes after them.", "structure": {"cell": {"a": 6.364, "b": 7.657, "c": 10.99}, "sites": [["Cs", "4e", 0, 0.25, 0.6133], ["Ag", "4c", 0.25, 0.25, 0.25], ["Ni", "4a", 0, 0, 0], ["F", "4e", 0, 0.25, 0.9389], ["F", "16j", 0.2261, 0.0597, 0.1177]], "relaxed_in": "r²SCAN+U (U = 2.4 eV on Ni)", "starting_structure": "a calculated one from the Open Quantum Materials Database"}, "values": {"magnetic_order": "ferrimagnetic", "kind_of_order_is_decided_in_this_method": true, "net_moment_μB_per_formula_unit": 1.0, "magnetisation_T": 0.087, "site_moments_μB": {"Ag": -0.51, "Ni": 1.7, "F1": 0.04, "F2": -0.08}, "list_of_orders": [{"order": "the ground state's order (spins opposed in none of the Ag–Ag pairs at 3.19 Å, all of the Ag–Ni pairs at 3.69 Å and none of the Ni–Ni pairs at 3.84 Å)", "energy_meV_per_magnetic_atom": -48}, {"order": "spins opposed in half of the Ag–Ag pairs at 3.19 Å, 3/4 of the Ag–Ni pairs at 3.69 Å and half of the Ni–Ni pairs at 3.84 Å", "energy_meV_per_magnetic_atom": -39}, {"order": "spins opposed in none of the Ag–Ag pairs at 3.19 Å, 3/4 of the Ag–Ni pairs at 3.69 Å and half of the Ni–Ni pairs at 3.84 Å", "energy_meV_per_magnetic_atom": -38}, {"order": "spins opposed in none of the Ag–Ag pairs at 3.19 Å, half of the Ag–Ni pairs at 3.69 Å and all of the Ni–Ni pairs at 3.84 Å", "energy_meV_per_magnetic_atom": -30}, {"order": "parallel spins", "energy_meV_per_magnetic_atom": 0}]}, "ground_state": {"method": "r²SCAN+U", "program": "dft", "energy_above_hull_meV_per_atom": 34}, "notes_on_the_results": {"notes": ["By their coarse meshes of k-points, the list's energies can be several meV off.", "Spins are parallel out to 3.18 Å, and opposed in all of the Ag–Ni pairs at 3.71 Å and in none of the Ni–Ni pairs at 3.83 Å. The pairs that F bridges at over 140° are Ni–F–Ni at 3.83 Å (141°), all parallel.", "This is the lowest state found from 14 collinear starts. The list's distances and energies, per Ag or Ni atom, are from rougher runs with fewer k-points, on the structure relaxed from parallel spins. With the two compared states relaxed and with the full k-points, this state lies 53 meV per Ag or Ni atom below parallel spins. The list leaves out further states, from −38 up.", "The crystal has moments on Ag, which has no U, and in our tests on such compounds the gap in r²SCAN+U was typically a third of HSE06's."]}}